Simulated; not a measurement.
{"formula": "CuMgScSe3", "space_group": "Cmcm", "property": "electric field gradients and quadrupole couplings", "method": {"name": "r²SCAN", "program": "dft", "known_error": "In our tests on 74 crystals, 83 quadrupole couplings of various elements lay typically 10% from the measured ones, and within 25% four times in five, though small ones can be far off."}, "notes": ["The gradients are for atoms at rest. Vzz is the tensor's principal value of largest size. A coupling is the size of eQVzz/h, for the isotope's tabulated quadrupole moment Q (Stone, IAEA, INDC(NDS)-0833, 2021). A site's number counts its element's sites in the structure's order.", "The remaining notes are on the crystal's structure and ground state.", "r²SCAN puts Cu's and Ag's filled d levels too high, so such a compound's gap is typically 0.6 to 1.1 eV too narrow, and can close."], "caution": "Some of these results are doubtful; see the notes after them.", "structure": {"cell": {"a": 3.745, "b": 12.621, "c": 10.273}, "sites": [["Cu", "4c", 0, 0.48, 0.25], ["Mg", "4c", 0, 0.7694, 0.25], ["Sc", "4a", 0, 0, 0], ["Se", "4c", 0, 0.103, 0.25], ["Se", "8f", 0, 0.3584, 0.0719]], "relaxed_in": "r²SCAN", "starting_structure": "a calculated one from the Open Quantum Materials Database"}, "values": {"sites": {"Cu": {"Vzz_1e21_V_per_m2": 1.68, "asymmetry": 0.33, "Vzz_axis": "along a", "isotope": "63Cu", "quadrupole_coupling_size_MHz": 8.96, "highest_NQR_line_MHz": 4.56}, "Mg": {"Vzz_1e21_V_per_m2": -0.61, "asymmetry": 0.73, "isotope": "25Mg", "quadrupole_coupling_size_MHz": 2.95, "highest_NQR_line_MHz": 0.816}, "Sc": {"Vzz_1e21_V_per_m2": 1.95, "asymmetry": 0.04, "isotope": "45Sc", "quadrupole_coupling_size_MHz": 10.4, "highest_NQR_line_MHz": 2.22}, "Se1": {"Vzz_1e21_V_per_m2": -6.13, "asymmetry": 0.94}, "Se2": {"Vzz_1e21_V_per_m2": 5.28, "asymmetry": 0.42}}}, "ground_state": {"method": "r²SCAN", "program": "dft", "energy_above_hull_meV_per_atom": 109, "magnetic_order": "none"}, "notes_on_the_results": {"notes": ["By Löwdin's projections, Cu's d orbitals hold 9.79 electrons, and dxy + dx²−y² − (dxz + dyz)/2 − dz² is −0.02, with z along the axis of Vzz. These counts move charge from anions to cations, so they compare only between sites with like neighbours, and to about 0.03 electron. A positive imbalance makes Vzz more positive, but uneven p orbitals, which aren't counted, often outweigh it.", "Where the asymmetry is near 1, Vzz's sign and axis say little."]}, "run_times": {"this_property": ["r²SCAN single point with electric field gradients (12 atoms, 180 k-points): 22 s on 4 vCPUs (AMD EPYC).", "r²SCAN single point (12 atoms, 180 k-points): 32 s on 4 vCPUs (AMD EPYC).", "Together these used 3.6 vCPU-minutes."]}}